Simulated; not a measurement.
{"property": "capture of carriers at a defect's level", "host": "β-Ga₂O₃", "formula": "Ga2O3", "space_group": "C2/m", "defect": "Bi on a site of Ga", "symbol": "Bi_Ga", "level": "(+1/0)", "lies_on": "site 2 of Ga's 2 kinds (6 O at a mean 2.00 Å in the crystal)", "series": ["Capture at the levels of Bi_Ga in β-Ga₂O₃", "Capture at the (+1/0) level of Bi_Ga in β-Ga₂O₃, alone and with a neighbouring defect", "Capture at the (+1/0) level of defects on a site of Ga in β-Ga₂O₃", "Capture at the (+1/0) level of Bi on a cation's site, in several hosts"], "method": "Every value is calculated by DFT, and not measured, in our plane-wave PAW DFT code. Each is under its method's name: the screened hybrid HSE06; DD-r²SCAN, which is r²SCAN with a share of 1/ε∞ = 0.265 of unscreened exact exchange; the middle-range hybrid HISS; or plain r²SCAN, whose gap is too narrow. The cell has 170 sites, on r²SCAN's lattice, with one mean-value k-point and smooth cutoffs centred on 510 eV (HSE06 and HISS) and 540 eV (DD-r²SCAN and r²SCAN). Each charge's start came from a search of many sites, shapes and spins in r²SCAN and HSE06. HSE06 relaxed those starts. To find two states that a downhill path joins, one charge's structure is then given the other charge and relaxed. Each method relaxed both states at those spins, and followed each along the line through the minima, with closed shells kept unpolarised. Lower electronic states were searched for at both minima's structures, and not at the other points. The points take a looser SCF tolerance than the default, which moved a test's energy by under 0.2 meV. Where the carrier leaves its orbital on the defect, the difference of the two curves is extended as a straight line. Levels have Kumagai and Oba's correction (Phys. Rev. B 89, 195205), and count from that method's own band edges. The ions beyond the cell are added, as a second vibration that a point charge displaces, to the relaxation energies, Huang–Rhys factors, light, barriers and cross-sections. Cross-sections follow Alkauskas, Yan and Van de Walle (Phys. Rev. B 90, 075202), on each method's anharmonic curves. All take HSE06's electron–phonon coupling with the bands within 26 meV of the edge, uncorrected for the cell's charge, and a point charge's Sommerfeld factor at HSE06's harmonic mean mass. That analysis is by our own code. There is no spin–orbit coupling, dispersion term, vibrational entropy or narrowing of the gap by vibrations.", "lab_check": {"result": "This kind missed most of the marks that were set before it was compared with measurements. Only its levels passed. The figures are HSE06's, mostly for Si, Ge and GaN, and no gate oxide or silicon nitride was checked.", "levels": "Passed in HSE06 and DD-r²SCAN, and missed in the other two. 55 of 57 were found, and missed by 0.13 eV on average (10% of the gap), and by up to 0.67. DD-r²SCAN's missed by 0.13, HISS's by 0.18 and r²SCAN's by 0.28. Differences within a host missed by 0.14 eV, which is 90% of their mean size, though those over 0.2 eV had the right sign in 93% of pairs. The only three in oxides (Ga₂O₃ and ZnO) were all about 0.4 eV too shallow (34 to 71% of their depth). HSE06's gaps of GaN and AlN are 8% too narrow, and the other hybrids' 5 to 16% too wide. Oxides' gaps may be further off.", "relaxation_energies": "Missed. 20 were too large by 0.17 eV on average (53% of the measured mean), as an offset and not a factor, and the other hybrids' were larger still. In GaN about 0.07 eV of that comes from how the measured ones are defined. Changes within a host were good to 28%, and those over 0.1 eV had the right sign in 96% of pairs. Ten phonon energies were 37% too low, largely as they leave out the ions beyond the cell.", "light": "Missed. All 16 energies were too low, by 0.45 eV on average (17%; DD-r²SCAN's missed by 12% and HISS's by 11%) and by up to 1.3 in ZnO, though changes over 0.2 eV within a host all had the right sign. Ten widths in GaN were within 11% on average, but their order was unreliable.", "cross_sections": "Missed badly. 30 of 44 got a value. The 16 that release under three times their relaxation energy were off by a median factor of 10, and by up to 10⁵. The other 14 were off by a median factor of about 6,000, and by up to 10¹⁰ or more, nearly all too low, as were all 7 at attractive centres.", "barriers": "Missed. The cross-sections' own had a value for only 11, which missed by 0.02 eV on average, or as much as their size. Of the 16 classical barriers on the curves, 8 were under 0.1 eV, and the rest were 0.12 to 2.3 eV. So a high barrier or a small cross-section here doesn't show that the real capture is slow."}, "known_error": "A random sample, of 69 levels of 25 defects, was repeated in HSE06 in a cell about twice as large, at one k-point. In gaps over 2 eV the levels moved by 0.3% of the gap on average, the relaxation energies by 1.5% of their mean and the barriers by 5% of theirs. In narrower gaps those were 1.3%, 7% and 27%, the last mostly in a few cases. Cross-sections typically moved under twofold, but at worst by over 10⁵ (in Ge). By the later, fuller set of those repeats, about one in nine distances between the minima, and one in seven Huang–Rhys factors, moved by 10% or more. Searching 26 crossings in all coordinates changed their barriers by about 20% of their mean, and lowered 5 by over 0.1 eV. In a small cell, VASP's HSE06 repeated 172 sums of the two relaxation energies to 0.3% of their mean in the wider gaps, and to 0.5% in the narrower. In one more it ended in another electronic state, and was 55% higher. A barrier that rests on an extended curve is rough. Searching 47 defects again, with three times the random moves, found a state that was over 0.1 eV lower at 5 of their 154 stable charges (3%), all in oxides.", "definitions": "Q is the mass-weighted distance along the straight line from the higher charge's minimum (x = 0) to the lower's (x = 1). A charge's relaxation energy is its energy at the other's structure above its own minimum. Its phonon energy is from the cell's curvature along Q about that minimum, and its Huang–Rhys factor counts the phonons in its relaxation. A barrier on the curves is the least classical energy at which the two states meet, with the carrier at its band's edge. Tunnelling or a crossing off the line can make a real activation energy far lower, and a repulsive centre's field adds to it. Marcus's is (released − λ)²/4λ, for the mean relaxation energy λ, where the two are within twofold. A capture is inverted if it releases more than the final charge's relaxation energy. Light's energies are vertical ones, between the level and that band's edge. They're given where they lie in the gap and both charges keep the carrier on the defect, and don't show that it glows. A width is at half height, for a Gaussian. It takes one vibration along the line for all those in the cell, and so is narrower than they would give wherever soft and stiff ones both take part. A cross-section is for direct capture by many phonons alone, into one final structure, and is the coefficient over √(3kT/m), with the density-of-states mass. It leaves out capture through excited or hydrogen-like states, other vibrations, Auger capture and light, so a real one can be far larger. The carrier is taken to be in its band, though many oxides trap holes by themselves. A host's atom between the sites, with an empty site beside it, has sometimes just swung aside by about 1 Å, with its bonds whole. A small v is a vacancy.", "notes_with_values_in_HSE06_unless_they_name_another_method": ["In this host HSE06 traps a hole with no defect, about 0.24 eV from its band's edge. So a defect binds one only by as much as its level is deeper than that."], "band_gap_eV": {"HSE06": 4.21, "DD-r²SCAN": 5.54, "HISS": 5.39, "r²SCAN": 3.02}, "level_above_valence_band_eV": {"HSE06": 2.09, "DD-r²SCAN": 2.76, "HISS": 2.64, "r²SCAN": 1.3}, "distance_between_the_minima_u½Å": {"HSE06": 1.85, "DD-r²SCAN": 1.87, "HISS": 1.91, "r²SCAN": 1.79}, "longest_move_of_an_atom_Å": {"HSE06": 0.13, "DD-r²SCAN": 0.13, "HISS": 0.14, "r²SCAN": 0.13}, "part_of_each_relaxation_energy_from_ions_beyond_the_cell_eV": 0.3, "states": [{"charge": 1, "net_spin_μB": 1, "structure_in_HSE06": "One Bi lies on a 6-fold site of Ga, with 6 O at 2.14 to 2.25 Å.", "relaxation_energy_eV": {"HSE06": 0.95, "DD-r²SCAN": 1.01, "HISS": 1.07, "r²SCAN": 0.84}, "phonon_energy_meV": {"HSE06": 41, "DD-r²SCAN": 43, "HISS": 44, "r²SCAN": 39}, "Huang_Rhys_factor": {"HSE06": 19.0, "DD-r²SCAN": 20.0, "HISS": 21.0, "r²SCAN": 18.0}}, {"charge": 0, "net_spin_μB": 0, "structure_in_HSE06": "One Bi lies on a 6-fold site of Ga, with 6 O at 2.22 to 2.36 Å.", "relaxation_energy_eV": {"HSE06": 1.01, "DD-r²SCAN": 1.09, "HISS": 1.16, "r²SCAN": 0.89}, "phonon_energy_meV": {"HSE06": 41, "DD-r²SCAN": 42, "HISS": 43, "r²SCAN": 39}, "Huang_Rhys_factor": {"HSE06": 21.0, "DD-r²SCAN": 22.0, "HISS": 24.0, "r²SCAN": 19.0}}], "electron_capture": {"reaction": "Bi_Ga(+1) + e⁻ → Bi_Ga(0)", "centre": "attractive", "energy_released_eV": {"HSE06": 2.12, "DD-r²SCAN": 2.78, "HISS": 2.75, "r²SCAN": 1.72}, "barrier_rests_on_an_extended_curve_in": "HSE06", "Marcus's_barrier_eV": {"HSE06": 0.33, "DD-r²SCAN": 0.71, "HISS": 0.6, "r²SCAN": 0.21}, "emitted_light_eV": {"HSE06": 1.11, "DD-r²SCAN": 1.69, "HISS": 1.59, "r²SCAN": 0.82}, "its_width_at_0_K_eV": {"HSE06": 0.55, "DD-r²SCAN": 0.57, "HISS": 0.6, "r²SCAN": 0.51}, "absorbed_light_that_frees_the_carrier_eV": {"HSE06": 3.07, "DD-r²SCAN": 3.79, "HISS": 3.82, "r²SCAN": 2.56}, "doubts_on_the_cross_section": "An attractive centre often captures much faster through its hydrogen-like states.", "direct_multiphonon_cross_section_at_300_K_cm²": {"HSE06": 6.1e-16, "DD-r²SCAN": 6.6e-19, "HISS": 6.3e-18, "r²SCAN": 7.2e-15}, "its_range_among_the_hybrids_in_decades": 3.0, "in_HSE06": {"coupling_eV_per_u½Å": 0.13, "coupling_taken_at": "Bi_Ga(0)", "Sommerfeld_factor_at_300_K": 7.7, "coefficient_at_300_K_cm³_per_s": 1.4e-08, "cross_section_cm²": {"150 K": 3.9e-16, "450 K": 1.4e-15}, "its_activation_energy_near_300_K_eV": 0.04}}, "hole_capture": {"reaction": "Bi_Ga(0) + h⁺ → Bi_Ga(+1)", "centre": "neutral", "energy_released_eV": {"HSE06": 2.09, "DD-r²SCAN": 2.76, "HISS": 2.64, "r²SCAN": 1.3}, "barrier_on_the_curves_eV": {"r²SCAN": 0.08}, "Marcus's_barrier_eV": {"HSE06": 0.32, "DD-r²SCAN": 0.7, "HISS": 0.52, "r²SCAN": 0.06}, "emitted_light_eV": {"HSE06": 1.14, "DD-r²SCAN": 1.75, "HISS": 1.57, "r²SCAN": 0.47}, "its_width_at_0_K_eV": {"HSE06": 0.51, "DD-r²SCAN": 0.53, "HISS": 0.54}, "absorbed_light_that_frees_the_carrier_eV": {"HSE06": 3.1, "DD-r²SCAN": 3.85, "HISS": 3.8, "r²SCAN": 2.2}, "direct_multiphonon_cross_section_at_300_K_cm²": {"HSE06": 1.5e-20, "DD-r²SCAN": 2e-24, "HISS": 6.8e-23, "r²SCAN": 1.2e-17}, "its_range_among_the_hybrids_in_decades": 3.9, "in_HSE06": {"coupling_eV_per_u½Å": 0.0019, "coupling_taken_at": "Bi_Ga(+1)", "Sommerfeld_factor_at_300_K": 1.0, "coefficient_at_300_K_cm³_per_s": 9.1e-14, "cross_section_cm²": {"150 K": 6.4e-21, "450 K": 4.8e-20}, "its_activation_energy_near_300_K_eV": 0.06}}, "agreement_between_methods": {"the_level_lies": {"in the gap's lower half": "HSE06, DD-r²SCAN, HISS and r²SCAN"}, "the_lower_barrier_on_the_curves_is": {"the electron's": "HSE06, DD-r²SCAN and HISS", "the hole's": "r²SCAN"}, "the_electron's_capture_is": {"inverted": "HSE06, DD-r²SCAN, HISS and r²SCAN"}, "the_hole's_capture_is": {"inverted": "HSE06, DD-r²SCAN, HISS and r²SCAN"}, "range_of_λ_among_the_hybrids_as_percent_of_its_mean": 13}, "atoms_in_HSE06": {"orbital_that_takes_the_carrier": "By Löwdin's projections at x = 0.5 and one k-point, which can make like atoms differ, it has 26% on Bi1 (mostly s), 14% on O2 (mostly p), 14% on O3 (mostly p), 10% on O1 (mostly p), 8% on O4 (mostly p) and 8% on O6 (mostly p), and 2% on the half of the atoms that is furthest from the defect.", "bonds_and_near_distances_that_change_most_Å_from_+1_to_0": ["O5–Bi1 2.249 → 2.363", "O6–Bi1 2.250 → 2.363", "O4–Bi1 2.198 → 2.306", "O3–Bi1 2.144 → 2.238", "O2–Bi1 2.144 → 2.236", "O1–Bi1 2.141 → 2.216"], "columns": "atom | place at x = 0, in Å from the defect's middle | move to x = 1, in Å | moments at x = 0 and 1, in μB | Bader charges likewise", "nearest_atoms": ["Bi1 | 0.00 0.00 0.00 | -0.02 0.00 -0.07 | 0.21 0.00 | 2.31 2.04", "O1 | -2.12 0.00 -0.29 | -0.10 0.00 -0.01 | 0.11 0.00 | -1.29 -1.34", "O2 | 0.44 -1.73 -1.18 | 0.06 -0.11 -0.04 | 0.15 0.00 | -1.26 -1.33", "O3 | 0.43 1.73 -1.18 | 0.07 0.11 -0.04 | 0.15 0.00 | -1.26 -1.33", "O4 | 2.04 0.00 0.81 | 0.04 0.00 0.06 | 0.10 0.00 | -1.30 -1.34", "O5 | -0.12 -1.62 1.55 | 0.02 -0.07 0.02 | 0.09 0.00 | -1.30 -1.34", "O6 | -0.13 1.62 1.55 | 0.02 0.07 0.02 | 0.09 0.00 | -1.30 -1.34"]}, "curves_in_HSE06": {"columns": "x | Q in u½Å | the cell's energy in eV above its own minimum, of Bi_Ga(+1) | of Bi_Ga(0). Brackets mark a point that the curve leaves out, as one charge's electrons are changing their state there or before it, and a dash one that wasn't obtained.", "points": ["-1.91 | -3.53 | 2.490 | –", "-1.38 | -2.55 | 1.385 | (3.594)", "-0.91 | -1.69 | 0.606 | (2.499)", "-0.45 | -0.84 | 0.148 | 1.497", "0.00 | 0.00 | 0.000 | 0.710", "0.25 | 0.46 | 0.043 | 0.398", "0.50 | 0.93 | 0.169 | 0.175", "0.75 | 1.39 | 0.372 | 0.043", "1.00 | 1.85 | 0.649 | 0.000", "1.45 | 2.68 | 1.310 | 0.134", "1.95 | 3.61 | 2.274 | 0.588", "2.49 | 4.60 | (3.463) | 1.384", "3.07 | 5.69 | – | 2.580"]}, "host_crystal": {"primitive_cell_Å": ["0.0000 3.0398 0.0000", "-1.3888 0.0000 5.6410", "6.1283 -1.5199 0.0022"], "supercell_matrix": [[-2, -2, -1], [-4, 1, 0], [1, -1, -2]], "nearest_image_Å": 12.6, "means_over_directions_in_r²SCAN": {"optical_permittivity": 3.78, "static_permittivity": 11.0, "mean_longitudinal_optical_phonon_meV": 80}, "masses_of_one_band_and_valley_in_HSE06": {"electron": {"density_of_states": 0.27, "harmonic_mean": 0.27}, "hole": {"density_of_states": 3.7, "harmonic_mean": 3.6}}}, "run_times": ["HSE06 relaxation and search for lower electronic states in our DFT code, 3 runs (170 atoms): 23 to 25 s each on one H100.", "HSE06 in our DFT code: both charges' relaxations, the points of both curves, and the searches for lower electronic states (170 atoms): 178 s on one H100.", "HSE06 relaxation of the perfect supercell, and band edges in the primitive cell, in our DFT code (170 atoms): 19 s on one H200.", "HSE06 electron–phonon couplings with the band edges in our DFT code (170 atoms): 172 s on one H100.", "DD-r²SCAN in our DFT code: both charges' relaxations, the points of both curves, and the searches for lower electronic states (170 atoms): 310 s on one H100.", "DD-r²SCAN relaxation of the perfect supercell, and band edges in the primitive cell, in our DFT code (170 atoms): 17 s on one H200.", "HISS in our DFT code: both charges' relaxations, the points of both curves, and the searches for lower electronic states (170 atoms): 257 s on one H100.", "HISS relaxation of the perfect supercell, and band edges in the primitive cell, in our DFT code (170 atoms): 51 s on one H200.", "r²SCAN in our DFT code: both charges' relaxations, the points of both curves, and the searches for lower electronic states (170 atoms): 919 s on 32 vCPUs (AMD EPYC 9755).", "r²SCAN relaxation of the perfect supercell, and band edges in the primitive cell, in our DFT code (170 atoms): 20 s on 32 vCPUs (AMD EPYC)."]}